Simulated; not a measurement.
{"formula": "Ti2NH", "space_group": "P3m1", "property": "electric field gradients and quadrupole couplings", "method": {"name": "r²SCAN", "program": "dft", "known_error": "In our tests on 74 crystals, 83 quadrupole couplings of various elements lay typically 10% from the measured ones, and within 25% four times in five, though small ones can be far off."}, "notes": ["The gradients are for atoms at rest. Vzz is the tensor's principal value of largest size. A coupling is the size of eQVzz/h, for the isotope's tabulated quadrupole moment Q (Stone, IAEA, INDC(NDS)-0833, 2021). A site's number counts its element's sites in the structure's order.", "Our tests had no ²H, and no ¹⁴N in a molecule. Where water or a CH₃, NH₃ or NH₄ group turns, a measured coupling is an average, and can be far smaller."], "caution": "Some of these results are doubtful; see the notes after them.", "structure": {"cell": {"a": 3.007, "c": 4.914}, "sites": [["Ti", "1a", 0, 0, 0], ["Ti", "1b", "1/3", "2/3", 0.4751], ["N", "1c", "2/3", "1/3", 0.2348], ["H", "1a", 0, 0, 0.6299]], "relaxed_in": "r²SCAN", "starting_structure": "a calculated one, made by putting other elements into a structure from the Materials Project or the Crystallography Open Database and relaxing it with the learned potential PET-OMat"}, "values": {"sites": {"Ti1": {"Vzz_1e21_V_per_m2": -0.37, "asymmetry": 0.0, "isotope": "49Ti", "quadrupole_coupling_size_MHz": 2.2, "highest_NQR_line_MHz": 0.472}, "Ti2": {"Vzz_1e21_V_per_m2": -1.48, "asymmetry": 0.0, "isotope": "49Ti", "quadrupole_coupling_size_MHz": 8.85, "highest_NQR_line_MHz": 1.9}, "N": {"Vzz_1e21_V_per_m2": 0.08, "asymmetry": 0.0, "Vzz_axis": "along c", "isotope": "14N", "quadrupole_coupling_size_MHz": 0.038, "highest_NQR_line_MHz": 0.029}, "H": {"Vzz_1e21_V_per_m2": 0.34, "asymmetry": 0.0, "isotope": "2H", "quadrupole_coupling_size_MHz": 0.023, "highest_NQR_line_MHz": 0.018}}}, "ground_state": {"method": "r²SCAN", "program": "dft", "energy_above_hull_meV_per_atom": 0, "magnetic_order": "none"}, "notes_on_the_results": {"notes": ["By Löwdin's projections, N's p orbital along the axis of Vzz holds 1.42 electrons, and the two across it 1.42 each on average. These counts move charge from anions to cations, so they compare only between sites with like neighbours, and to about 0.03 electron. In our tests an imbalance of under 0.2 electron followed the gradient poorly.", "At Ti1, Ti2 and H, a coarser mesh of k-points may change the gradient by up to a quarter, or by 0.04 × 10²¹ V/m² where it is small."]}, "run_times": {"this_property": ["r²SCAN single point with electric field gradients, 2 runs (4 atoms): 12 s (12,393 k-points) and 23 s (28,800 k-points) on 16 vCPUs (Intel Xeon).", "r²SCAN single point (4 atoms, 6,776 k-points): 12 s on 4 vCPUs (AMD EPYC).", "Together these used 10 vCPU-minutes."]}}